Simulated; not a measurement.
{"formula": "As2Se2S", "space_group": "P-1", "property": "electric field gradients and quadrupole couplings", "method": {"name": "r²SCAN+rVV10", "program": "dft", "known_error": "In our tests on 74 crystals, 83 quadrupole couplings of various elements lay typically 10% from the measured ones, and within 25% four times in five, though small ones can be far off."}, "notes": ["The gradients are for atoms at rest. Vzz is the tensor's principal value of largest size. A coupling is the size of eQVzz/h, for the isotope's tabulated quadrupole moment Q (Stone, IAEA, INDC(NDS)-0833, 2021). A site's number counts its element's sites in the structure's order."], "caution": "The crystal's structure or ground state is in some doubt; see the notes after the results.", "values": {"sites": {"As1": {"Vzz_1e21_V_per_m2": -14.7, "asymmetry": 0.09, "Vzz_axis": "at 58° to its shortest bond (to Se)", "isotope": "75As", "quadrupole_coupling_size_MHz": 111, "highest_NQR_line_MHz": 55.4}, "As2": {"Vzz_1e21_V_per_m2": -17.6, "asymmetry": 0.18, "Vzz_axis": "at 59° to its shortest bond (to S)", "isotope": "75As", "quadrupole_coupling_size_MHz": 132, "highest_NQR_line_MHz": 66.6}, "Se1": {"Vzz_1e21_V_per_m2": -41.5, "asymmetry": 0.39}, "Se2": {"Vzz_1e21_V_per_m2": -47.9, "asymmetry": 0.23}, "S": {"Vzz_1e21_V_per_m2": -22.1, "asymmetry": 0.41, "isotope": "33S", "quadrupole_coupling_size_MHz": 37.0, "highest_NQR_line_MHz": 19.0}}}, "structure": {"cell": {"a": 3.452, "b": 9.331, "c": 9.917, "alpha": 58, "beta": 80.83, "gamma": 79.01}, "sites": [["As", "2i", -0.2167, 0.1758, 0.3091], ["As", "2i", -0.0229, 0.7608, 0.3604], ["Se", "2i", 0.01, 1.0506, 0.1486], ["Se", "2i", 0.2318, 0.3859, 0.1756], ["S", "2i", 0.4417, 0.3398, 0.7259]], "relaxed_in": "r²SCAN+rVV10", "starting_structure": "a calculated one from the Alexandria database"}, "ground_state": {"method": "r²SCAN+rVV10", "program": "dft", "energy_above_hull_meV_per_atom": 97, "magnetic_order": "none"}, "notes_on_the_results": {"notes": ["By Löwdin's projections, As1's p orbital along the axis of Vzz holds 1.16 electrons, and the two across it 0.89 each on average; As2's p orbital along the axis of Vzz holds 1.14 electrons, and the two across it 0.84 each on average. These counts move charge from anions to cations, so they compare only between sites with like neighbours, and to about 0.03 electron. In our tests such counts followed large changes of a gradient, but not always those of about 10%.", "The remaining notes are on the crystal's structure and ground state.", "The crystal's relaxation moved far from the starting structure.", "Another structure of this formula, one from our own calculations in space group P1, whose strongest bonds, judged by their lengths, form layers, lies 96 meV per atom below the crystal.", "At its size, the gap in r²SCAN+rVV10 is typically 20 to 40% too narrow, by our tests, and can be under half the real one."]}, "run_times": {"this_property": ["r²SCAN+rVV10 single point with electric field gradients (10 atoms, 168 k-points): 14 s on 16 vCPUs (AMD EPYC).", "r²SCAN+rVV10 single point (10 atoms, 168 k-points): 22 s on 16 vCPUs (AMD EPYC).", "Together these used 9.6 vCPU-minutes."]}}